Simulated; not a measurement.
{"formula": "Sr13Pd2", "space_group": "P-1", "property": "electric field gradients and quadrupole couplings", "method": {"name": "r²SCAN", "program": "our DFT code", "known_error": "In our tests on 74 crystals, none a known magnet or with a U, 83 quadrupole couplings lay typically 10% from the measured ones, but small ones can be far off, and in four salts with nearly degenerate d orbitals Fe's Mössbauer splittings were mostly 1.6 to 3 times too large."}, "notes": ["The gradients are for atoms at rest. Vzz is the tensor's principal value of largest size. A coupling is the size of eQVzz/h, for the isotope's tabulated quadrupole moment Q (Stone, IAEA, INDC(NDS)-0833, 2021). A site's number counts its element's sites in the structure's order.", "The gradient at Pd is what is left of large parts that cancel. In our repeats of gradients over 0.3 × 10²¹ V/m² that passed our other checks, our DFT code's and VASP's sizes differed by over a quarter at 3 of 36 sites of Pd and 12 of 55 of Pt."], "caution": "Some of these results are doubtful; see the notes after them.", "values": {"sites": {"Sr1": {"Vzz_1e21_V_per_m2": -6.76, "asymmetry": 0.03, "isotope": "87Sr", "quadrupole_coupling_size_MHz": 49.9, "highest_NQR_line_MHz": 8.31}, "Sr2": {"Vzz_1e21_V_per_m2": -3.45, "asymmetry": 0.06, "isotope": "87Sr", "quadrupole_coupling_size_MHz": 25.5, "highest_NQR_line_MHz": 4.24}, "Sr3": {"Vzz_1e21_V_per_m2": -3.45, "asymmetry": 0.17, "isotope": "87Sr", "quadrupole_coupling_size_MHz": 25.4, "highest_NQR_line_MHz": 4.23}, "Sr4": {"Vzz_1e21_V_per_m2": 0.27, "asymmetry": 0.32, "isotope": "87Sr", "quadrupole_coupling_size_MHz": 1.98, "highest_NQR_line_MHz": 0.327}, "Sr5": {"Vzz_1e21_V_per_m2": -3.6, "asymmetry": 0.06, "isotope": "87Sr", "quadrupole_coupling_size_MHz": 26.5, "highest_NQR_line_MHz": 4.42}, "Sr6": {"Vzz_1e21_V_per_m2": -3.64, "asymmetry": 0.11, "isotope": "87Sr", "quadrupole_coupling_size_MHz": 26.9, "highest_NQR_line_MHz": 4.47}, "Sr7": {"Vzz_1e21_V_per_m2": -3.5, "asymmetry": 0.06, "isotope": "87Sr", "quadrupole_coupling_size_MHz": 25.8, "highest_NQR_line_MHz": 4.3}, "Pd": {"Vzz_1e21_V_per_m2": -0.51, "asymmetry": 0.26, "Vzz_axis": "towards a neighbouring Sr", "isotope": "105Pd", "quadrupole_coupling_size_MHz": 8.13, "highest_NQR_line_MHz": 2.41}}}, "structure": {"cell": {"a": 7.517, "b": 9.689, "c": 11.468, "alpha": 65.02, "beta": 83.59, "gamma": 82.67}, "sites": [["Sr", "1a", 0, 0, 0], ["Sr", "2i", 0.0801, 0.8492, 0.6941], ["Sr", "2i", 0.1464, 0.697, 0.3825], ["Sr", "2i", 0.2319, 0.5345, 0.0787], ["Sr", "2i", 0.3065, 0.381, 0.7688], ["Sr", "2i", 0.3808, 0.2299, 0.4663], ["Sr", "2i", 0.4686, 0.0744, 0.1561], ["Pd", "2i", 0.1922, 0.115, 0.7318]], "relaxed_in": "r²SCAN", "starting_structure": "a calculated one from the Open Quantum Materials Database"}, "ground_state": {"method": "r²SCAN", "program": "our DFT code", "energy_above_hull_meV_per_atom": 0, "magnetic_order": "ferromagnetic", "kind_of_order_is_decided_in_this_method": false}, "notes_on_the_results": {"notes": ["The run for the nuclei lost most of the crystal's weak moments, so its values aren't those of the magnetic state.", "At Pd, a coarser mesh of k-points changes the gradient by 16%.", "By Löwdin's projections, Pd's d orbitals hold 9.44 electrons, and dxy + dx²−y² − (dxz + dyz)/2 − dz² is 0.00, with z along the axis of Vzz. These counts move charge from anions to cations, so they compare only between sites with like neighbours, and to about 0.03 electron. A positive imbalance makes Vzz more positive, but uneven p orbitals, which aren't counted, often outweigh it.", "At Sr1, Sr2, Sr3, Sr4, Sr5, Sr6 and Sr7, a coarser mesh of k-points may change the gradient by up to a quarter, or by 0.04 × 10²¹ V/m² where it is small.", "The remaining notes are on the crystal's structure and ground state.", "The magnetic order is undecided, since a rougher run with opposed spins, which are slight within the atomic spheres, ended near or below parallel spins and wasn't followed up. DFT often gives a metal weak moments that the real one lacks, so this one's may not be real."]}, "run_times": {"this_property": ["Our DFT code, r²SCAN single point with electric field gradients, 2 runs (15 atoms, spin-polarised): 6.4 min (140 k-points) and 14 min (294 k-points) on 16 vCPUs (AMD EPYC).", "Our DFT code, r²SCAN single point, 2 runs (15 atoms, 140 k-points, spin-polarised): 9.2 to 13 min each on 16 vCPUs (AMD EPYC).", "Together these used 12 vCPU-hours."]}}